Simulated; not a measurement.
{"formula": "Ti6Rh5Zn", "space_group": "C2/m", "property": "relaxed structure and formation energy", "method": {"name": "r²SCAN", "program": "dft", "known_error": "On alloys and other crystals with few anions or none in our tests, it missed measured formation enthalpies by 0.05 eV per atom and volumes by 1.5% on average. Its competing phases and elements may have used any of our builds. Put on one zero, their energies agreed within 0.13 meV per atom in nine of ten, but about one magnetic run in fifty ended in another state."}, "notes": ["A learned potential took the relaxation's first steps, and DFT finished it. No distortion of lower symmetry was looked for, except any that an order of spins or orbitals brings, so the crystal may be unstable against one.", "The hull is built from a list of measured and predicted phases of these elements, in the same method. Most of those were relaxed by a learned potential and then loosely by DFT, which in a few left the potential's cell as it was.", "In our tests the cohesive energies of 22 transition metals missed by 0.4 eV per atom on average, and a compound carries its elements' errors in proportion.", "The states at the Fermi level are averaged over about 0.1 eV.", "A label such as Ti1 counts that element's sites, in the structure's order.", "The formation energy is relative to ω-Ti (lower in r²SCAN than its usual form), fcc Rh and hcp Zn.", "Our list of phases has no other structure of this formula, so none was compared."], "caution": "Some of these results are doubtful; see the notes after them.", "structure": {"cell": {"a": 13.687, "b": 5.938, "c": 4.504, "beta": 102.82}, "sites": [["Ti", "4g", 0, 0.2494, 0], ["Ti", "8j", 0.1756, 0.2482, 0.637], ["Rh", "2c", 0, 0, 0.5], ["Rh", "4i", 0.1569, 0, 0.1141], ["Rh", "4i", 0.3452, 0, 0.8945], ["Zn", "2d", 0, 0.5, 0.5]], "relaxed_in": "r²SCAN", "before_relaxation": {"source": "a calculated one from the Alexandria database", "space_group": "C2/m", "cell": {"a": 13.965, "b": 5.896, "c": 4.554, "beta": 104.65}, "sites": [["Ti", "4g", 0, 0.2497, 0], ["Ti", "8j", 0.1733, 0.2485, 0.6428], ["Rh", "2c", 0, 0, 0.5], ["Rh", "4i", 0.1594, 0, 0.1236], ["Rh", "4i", 0.3443, 0, 0.8959], ["Zn", "2d", 0, 0.5, 0.5]]}}, "values": {"formation_energy_eV_per_atom": -0.71, "energy_above_hull_meV_per_atom": 45, "cohesive_energy_eV_per_atom": 5.44, "band_gap_eV": 0.0, "states_at_fermi_level_per_eV_per_atom": 0.67, "unenhanced_sommerfeld_coefficient_mJ_per_K2_per_mol_of_atoms": 1.59, "density_g_per_cm3": 8.07, "volume_Å3_per_atom": 14.87, "magnetic_order": "antiferromagnetic", "kind_of_order_is_decided_in_this_method": true, "net_moment_μB_per_formula_unit": 0.0, "dimensions_of_bonding": 3, "is_polar": false, "nearest_neighbours_Å": {"Ti–Rh": 2.55, "Ti–Ti": 2.61, "Ti–Zn": 2.7}, "neighbours": {"Ti1": "6 Rh (2 at 2.55, 2 at 2.57 and 2 at 2.70 Å), 2 Zn at 2.70 Å and 6 Ti at 2.96 to 3.31 Å", "Ti2": "6 Ti (1 at 2.61 and 5 at 2.95 to 3.45 Å), 7 Rh at 2.65 to 2.78 Å and 1 Zn at 2.78 Å", "Rh1": "8 Ti (4 at 2.70 and 4 at 2.77 Å), 2 Zn at 2.97 Å and 4 Rh (2 at 3.05 and 2 at 3.10 Å)", "Rh2": "8 Ti at 2.57 to 2.76 Å and 5 Rh at 2.96 to 3.10 Å", "Rh3": "8 Ti (2 at 2.55, 2 at 2.65 and 4 at 2.78 Å), 3 Rh (1 at 2.96 and 2 at 2.97 Å) and 2 Zn at 3.05 and 3.06 Å", "Zn": "8 Ti (4 at 2.70 and 4 at 2.78 Å) and 6 Rh (2 at 2.97, 2 at 3.05 and 2 at 3.06 Å)"}, "lowest_mixture_of_other_formulas": [{"formula": "Ti2Rh", "space_group": "I4/mmm", "share_of_atoms": 0.5, "formation_energy_eV_per_atom": -0.667, "structure_is_from": "the Materials Project"}, {"formula": "TiRh2Zn", "space_group": "Fm-3m", "share_of_atoms": 0.333, "formation_energy_eV_per_atom": -0.856, "structure_is_from": "the Materials Project"}, {"formula": "TiRh", "space_group": "Cmcm", "share_of_atoms": 0.167, "formation_energy_eV_per_atom": -0.814, "structure_is_by_analogy": true}], "energy_above_that_mixture_meV_per_atom": 45}, "notes_on_the_results": {"notes": ["Only some starts reach its moments, and DFT often gives such a metal moments that the real one lacks, so this one's may not be real."]}, "run_times": {"relaxation_and_ground_state": ["The learned potential PET-MAD, first guess at the structure, which DFT may not use (12 atoms): 15 s on 4 vCPUs (AMD EPYC).", "r²SCAN single point, 6 runs (12 atoms): from 25 s (60 k-points, spin-polarised) to 29 s (192 k-points, light settings) on 4 vCPUs, summing to 2.7 min.", "r²SCAN single point, 23 runs: from 7 s (12 atoms, 192 k-points, spin-polarised, light settings) to 65 s (24 atoms, 288 k-points, spin-polarised) on 16 vCPUs, summing to 9.9 min.", "r²SCAN relaxation, 4 runs (spin-polarised): from 26 s (12 atoms, 224 k-points, 6 steps) to 68 s (24 atoms, 108 k-points, 10 steps) on 16 vCPUs, summing to 2.7 min.", "r²SCAN single point with band energies (24 atoms, 288 k-points, bands at 164 k-points, spin-polarised): 2.5 min on 16 vCPUs (Intel Xeon).", "Together these used 4.2 vCPU-hours."]}}